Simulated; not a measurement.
{"formula": "La3SbS6", "space_group": "Cmc2_1", "property": "point defect", "of": {"defect": "Cr on Sb's site"}, "method": {"name": "r²SCAN+rVV10 supercell at one k-point, searched from several starting structures in PBEsol, corrected for its size, and set against HSE06's band edges", "program": "VASP 6.6.1, with our DFT code for the band edges and the permittivity, and pydefect 0.10.1 for the correction", "known_error": "Twenty-nine levels of Ti to Cu, nearly all in tetrahedral semiconductors, were 0.2 eV from measured ones on average, but both in gaps of over 3.5 eV were 0.8 too high; formation energies were 0.5 eV off for Schottky and Frenkel pairs, nearly all in halides, and a like calculation of neutral oxygen vacancies was 0.8 eV off."}, "notes": ["Charges from +3 to −3 were calculated, in a supercell of 60 atoms whose images lie 11.3 Å apart. There, at one mean-value k-point, away from Γ, VASP relaxed 45 defect structures with PBEsol, and then, with r²SCAN+rVV10, the best at each charge that the defect held. A relaxation stops, often at its first step in the second functional, once it is predicted to gain under 4 meV more in the first or 8 meV in the second, and that gain is counted. One that runs out of steps may have up to 50 meV left. The size correction (after Kumagai and Oba) uses a static permittivity of 14 to 35 by axis.", "Only the nearest neighbours are listed, so longer bonds may be left out.", "The remaining notes are on the crystal's structure and ground state.", "The gap in r²SCAN+rVV10 is typically 20 to 30% too narrow, by our tests."], "caution": "Some of these results are doubtful; see the notes after them.", "structure": {"cell": {"a": 11.065, "b": 13.846, "c": 7.078}, "sites": [["La", "4a", 0, 0.0998, 0], ["La", "8b", 0.186, 0.3979, 0.0814], ["Sb", "4a", 0, 0.326, 0.6091], ["S", "4a", 0, 0.2699, 0.2306], ["S", "4a", 0, 0.4849, 0.8358], ["S", "8b", 0.162, 0.2412, 0.7846], ["S", "8b", 0.1638, 0.024, 0.2892]], "relaxed_in": "r²SCAN+rVV10", "starting_structure": "a calculated one from the Alexandria database"}, "values": {"stable_charges": null, "transition_levels": null, "formation_energy_with_fermi_level_at_valence_band_top_eV": null, "formation_energy_with_fermi_level_in_mid_gap_eV": null}, "ground_state": {"method": "r²SCAN+rVV10", "program": "our DFT code", "energy_above_hull_meV_per_atom": 49, "magnetic_order": "none"}, "notes_on_the_results": {"notes": ["The band edges are HSE06's, by our DFT code, 2.0 eV apart. Aligned by the mean electrostatic potential, HSE06's valence-band top lies 0.20 eV below r²SCAN+rVV10's, and its conduction-band bottom 0.27 eV above r²SCAN+rVV10's, whose gap is 1.52 eV with the supercell's settings. These values leave out spin–orbit coupling, which narrows the ground state's gap by 0.02 eV. Unless it is said below, a deep level stays put while those edges move, so its depth changes by that edge's shift.", "The defect's levels aren't settled, since at a charge of +3 a run didn't finish or didn't settle, and at a charge of −3 the whole cell rearranged. Started from the same rearrangement, the perfect supercell gains nothing that matters in PBEsol, so the rearrangement is the defect's own, and reaches too far for this cell.", "The study goes on without counting those runs of the defect, so none of the numbers below is settled. As the Fermi level rises through the gap, the defect's charge goes from +3 to +2, then +1, then 0, then −1, then −2, then −3. (+3/+2) lies 0.01 eV above the valence-band top and 1.98 eV below the conduction-band bottom. (+2/+1) lies 0.16 eV above the valence-band top and 1.83 eV below the conduction-band bottom. (+1/0) lies 0.30 eV above the valence-band top and 1.69 eV below the conduction-band bottom. (0/−1) lies 1.12 eV above the valence-band top and 0.87 eV below the conduction-band bottom. (−1/−2) lies 1.31 eV above the valence-band top and 0.68 eV below the conduction-band bottom. (−2/−3) lies 1.72 eV above the valence-band top and 0.26 eV below the conduction-band bottom.", "At a charge of +3, with four unpaired electrons and 58% of the atoms' spin on one Cr, it has 5 S at 2.21 to 2.45 Å, where Sb had 4 S at 2.48 to 2.79 Å, and lies 0.5 Å off the site, and one S atom has moved 1.0 Å towards the defect's site. At a charge of +2, with five unpaired electrons and 65% of the atoms' spin on one Cr, it has 5 S at 2.35 to 2.56 Å, where Sb had 4 S at 2.48 to 2.79 Å, and lies 0.5 Å off the site. At a charge of +1, with two unpaired electrons and 89% of the atoms' spin on one Cr, it has 4 S at 2.17 to 2.27 Å, where Sb had 4 S at 2.48 to 2.79 Å, and lies 0.5 Å off the site. At a charge of 0, with three unpaired electrons and 93% of the atoms' spin on one Cr, it has 4 S at 2.26 to 2.37 Å, where Sb had 4 S at 2.48 to 2.79 Å, and lies 0.4 Å off the site. At a charge of −1, with four unpaired electrons and 94% of the atoms' spin on one Cr, it has 4 S at 2.33 to 2.55 Å, where Sb had 4 S at 2.48 to 2.79 Å, and lies 0.4 Å off the site.", "Formation energy, not settled: 1.25 eV with the Fermi level in mid-gap (0.79 eV at the valence-band top and −0.57 eV at the conduction-band bottom), under the conditions of growth that favour the defect most, with chemical potentials, counted from the elements at 0 K, of −2.02 eV for Cr and 0.00 eV for Sb, in equilibrium with solid La₂S₃ from the Materials Project, solid Sb₂S₃ from the Materials Project and solid LaCrS₃ from the Materials Project. Where the energy is below zero, the defect would form until it had moved the Fermi level. These energies put the crystal 49 meV per atom above its competing phases of other formulas, so it is taken as level with them, which narrows the chemical potentials' range or fixes them.", "At a charge of −1 the defect can capture a hole from the valence-band top, which frees 1.12 eV. Its luminescence isn't settled, since its levels aren't, so these numbers are only for information. The atoms then move, by 2.5 amu^½ Å in mass-weighted distance, and give 0.55 eV to phonons, so the emission peaks at 0.56 eV. Of that relaxation, 0.15 eV is the correction for the cell's size, mostly for the ions' polarisation beyond it. The motion and its forces are only those within the cell. By the forces that set off that motion, the phonons' mean energy is 30 meV, and so the Huang–Rhys factor is 19. That makes the band 0.30 eV wide at half its height in the cold, and 0.42 eV at 300 K. The two states' parabolas cross 0.14 eV up, which is the classical barrier to capture without light. Any error in HSE06's gap passes into these energies.", "At a charge of +3, +1, −2 and −3 at least one starting structure didn't settle, or rearranged the whole cell, and is left out. Where Cr has a partly filled d or f shell, its levels are less sure, since r²SCAN misplaces such a shell. The spin isn't settled, since with two unpaired electrons the charge of +3 lies only about 0.03 eV higher than with four; and with one unpaired electron the charge of +2 lies only about 0.09 eV higher than with five. Much of the conduction-band bottom lies on La, whose 4f levels r²SCAN+rVV10 misplaces, so the defect's levels are less sure than usual. That near the valence-band top, and at so high a charge, (+3/+2) and (+2/+1) may not lie in the gap at all, given the error of the correction for the cell's size. That near the conduction-band bottom, and at so high a charge, (−2/−3) may not lie in the gap at all, given the error of the correction for the cell's size.", "These further numbers aren't settled. Another state at a charge of −3 isn't counted, since the whole cell rearranged. If it is counted, then by r²SCAN+rVV10's own states, at +3, +2, +1, 0, −1, −2 and −3, (−1/−3) lies 0.73 eV below the conduction-band bottom."]}, "run_times": {"this_property": ["Our DFT code, r²SCAN single point (20 atoms, 16 k-points): 22 s on 4 vCPUs (AMD EPYC).", "Our DFT code, r²SCAN single point (20 atoms, 90 k-points): 33 s on 16 vCPUs (Intel Xeon).", "Our DFT code, r²SCAN single point with band energies, 2 runs (20 atoms, 16 k-points): 20 s (bands at 40 k-points) and 33 s (bands at 48 k-points) on 16 vCPUs (AMD EPYC).", "Our DFT code, HSE06 single point with band energies (20 atoms, 16 k-points, bands at 4 k-points): 3.6 min on 16 vCPUs (AMD EPYC).", "Our DFT code, r²SCAN single point with band energies (20 atoms, 36 k-points, bands at 4 k-points): 49 s on 4 vCPUs (Intel Xeon).", "Our DFT code, r²SCAN DFPT Γ-point phonons, permittivity and Born charges with their ground state (20 atoms, 32 k-points, further k-points of its own for the field's response): 68 s on 16 vCPUs (AMD EPYC).", "pydefect, finite-size charge corrections, 47 runs: 2 to 4 s each on 4 vCPUs, summing to 1.9 min.", "Its runs, timed or not, include those on the perfect crystal, and any on an element, but not those behind its hull of competing phases."]}}